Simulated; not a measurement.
{"formula": "Ti2RhIr", "space_group": "Cmcm", "property": "Mössbauer parameters", "of": {"nucleus": "193Ir"}, "method": {"name": "r²SCAN", "program": "dft", "known_error": "These runs use's own PAW data, which differ from the ground state's."}, "notes": ["Spin–orbit coupling is left out, which can move the gradients at and beside Ir. In our tests it moved some heavy elements' by next to nothing, and Bi's in Bi₂Se₃ by over half.", "Where the asymmetry is near 1, the signs and Vzz's axis say little."], "values": {"sites": {"Ir": {"isomer_shift_mm_per_s": 2.07, "quadrupole_splitting_mm_per_s": -1.72, "Vzz_1e21_V_per_m2": -9.89, "asymmetry": 0.91, "Vzz_axis": "along c"}}}, "structure": {"cell": {"a": 3.034, "b": 18.934, "c": 4.246}, "sites": [["Ti", "4c", 0, 0.0594, 0.25], ["Ti", "4c", 0, 0.8024, 0.25], ["Rh", "4c", 0, 0.4436, 0.25], ["Ir", "4c", 0, 0.6681, 0.25]], "relaxed_in": "r²SCAN", "starting_structure": "a guess, made by putting other elements into another crystal's structure, and relaxing or resizing it with learned potentials"}, "ground_state": {"method": "r²SCAN", "program": "dft", "energy_above_hull_meV_per_atom": 0, "magnetic_order": "none"}, "notes_on_the_results": {"notes": ["The parameters are for atoms at rest. Velocities are for the γ ray of 73 keV. The splitting has the sign of eQVzz, for the ground level's tabulated quadrupole moment Q of +751 mb (Stone, IAEA, INDC(NDS)-0833, 2021).", "By Löwdin's projections in the DFT code, Ir's d orbitals hold 8.00 electrons, and dxy + dx²−y² − (dxz + dyz)/2 − dz² is −0.01, with z along the axis of Vzz. These counts move charge from anions to cations, so they compare only between sites with like neighbours, and to about 0.03 electron. A positive imbalance makes Vzz more positive, but uneven p orbitals, which aren't counted, often outweigh it.", "The isomer shift is against Ir metal, from the density at the nucleus by a straight line that is fitted to the measured shifts of 7 sites. So few sites make the known error itself unsure, and five of them are complex ions, which we calculated in salts of our own choice."]}, "run_times": {"this_property": ["r²SCAN single point with electric field gradients (8 atoms, 3,600 k-points): 3.2 min on 4 vCPUs (Intel Xeon).", "r²SCAN single point with electric field gradients on a coarser k-mesh as a check (8 atoms, 1,800 k-points): 73 s on 4 vCPUs (Intel Xeon).", "r²SCAN single point (8 atoms, 720 k-points): 25 s on 4 vCPUs (AMD EPYC).", "Together these used 19 vCPU-minutes."]}}